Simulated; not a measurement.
{"formula": "GdZnInSe3", "space_group": "Cmcm", "property": "electric field gradients and quadrupole couplings", "method": {"name": "r²SCAN+rVV10", "program": "dft", "known_error": "In our tests on 74 crystals, none a known magnet or with a U, 83 quadrupole couplings lay typically 10% from the measured ones, but small ones can be far off, and in four salts with nearly degenerate d orbitals Fe's Mössbauer splittings were mostly 1.6 to 3 times too large."}, "notes": ["The gradients are for atoms at rest. Vzz is the tensor's principal value of largest size. A coupling is the size of eQVzz/h, for the isotope's tabulated quadrupole moment Q (Stone, IAEA, INDC(NDS)-0833, 2021). A site's number counts its element's sites in the structure's order.", "Spin–orbit coupling is left out, which can move the gradients at and beside Gd and In. In our tests it moved some heavy elements' by next to nothing, and Bi's in Bi₂Se₃ by over half.", "The gradient at Gd is less sure than the known error says: in our tests on three metals, Gd's was 0.4 to 1.6 times the measured one.", "The gradients are those of the magnetic state, whose order, uneven filling of the orbitals or slight distortion can give a site a gradient or an asymmetry that the structure's symmetry forbids. Where it makes a site's atoms differ, the largest is given. An NQR line leaves out the hyperfine field of that order, which would split it.", "The remaining notes are on the crystal's structure and ground state.", "The gap in r²SCAN+rVV10 is typically 20 to 30% too narrow, by our tests.", "r²SCAN+rVV10 can choose the wrong magnetic order, or give one to a crystal that really has none."], "caution": "Some of these results are doubtful; see the notes after them.", "values": {"sites": {"Gd": {"Vzz_1e21_V_per_m2": 5.52, "asymmetry": 0.12, "isotope": "155Gd", "quadrupole_coupling_size_MHz": 170, "highest_NQR_line_MHz": 85.0}, "Zn": {"Vzz_1e21_V_per_m2": -3.11, "asymmetry": 0.26, "isotope": "67Zn", "quadrupole_coupling_size_MHz": 9.16, "highest_NQR_line_MHz": 2.71}, "In": {"Vzz_1e21_V_per_m2": -1.35, "asymmetry": 0.86, "Vzz_axis": "along a", "isotope": "115In", "quadrupole_coupling_size_MHz": 25.2, "highest_NQR_line_MHz": 3.94}, "Se1": {"Vzz_1e21_V_per_m2": -13.2, "asymmetry": 0.78}, "Se2": {"Vzz_1e21_V_per_m2": 13.8, "asymmetry": 0.24}}}, "structure": {"cell": {"a": 4.093, "b": 14.25, "c": 10.911}, "sites": [["Gd", "4a", 0, 0, 0], ["Zn", "4c", 0, 0.4624, 0.25], ["In", "4c", 0, 0.7511, 0.25], ["Se", "4c", 0, 0.0679, 0.25], ["Se", "8f", 0, 0.3666, 0.0653]], "relaxed_in": "r²SCAN+rVV10", "starting_structure": "a calculated one from the Open Quantum Materials Database"}, "ground_state": {"method": "r²SCAN+rVV10", "program": "dft", "energy_above_hull_meV_per_atom": 73, "magnetic_order": "antiferromagnetic"}, "notes_on_the_results": {"notes": ["By Löwdin's projections, In's p orbital along the axis of Vzz holds 0.33 electrons, and the two across it 0.31 each on average. These counts move charge from anions to cations, so they compare only between sites with like neighbours, and to about 0.03 electron. In our tests an imbalance of under 0.2 electron followed the gradient poorly.", "Where the asymmetry is near 1, Vzz's sign and axis say little."]}, "run_times": {"this_property": ["r²SCAN+rVV10 single point with electric field gradients (24 atoms, 72 k-points, spin-polarised): 79 s on 16 vCPUs (Intel Xeon).", "r²SCAN+rVV10 single point (24 atoms, 72 k-points, spin-polarised): 2.2 min on 16 vCPUs (Intel Xeon).", "Together these used 57 vCPU-minutes."]}}